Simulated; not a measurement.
{"formula": "SiP2", "space_group": "Pbam", "property": "point defect", "of": {"defect": "Se on P's site", "site": ["P", "4h", 0.0422, 0.8849, 0.5]}, "method": {"name": "r²SCAN+rVV10 supercell at one k-point, searched from several starting structures in PBEsol, corrected for its size, and set against HSE06's band edges", "program": "VASP 6.6.1, with our DFT code for the band edges and the permittivity, and pydefect 0.10.1 for the correction", "known_error": "Twenty donors' levels were 0.15 eV from measured ones on average, but the seven deeper than 0.1 eV were 0.4 off and the worst 1.4; formation energies were 0.5 eV off for Schottky and Frenkel pairs, nearly all in halides, and a like calculation of neutral oxygen vacancies was 0.8 eV off."}, "notes": ["Charges from +1 to −1 were calculated, in a supercell of 72 atoms whose images lie 9.9 Å apart. There, at one mean-value k-point, away from Γ, VASP relaxed twelve defect structures with PBEsol, and then, with r²SCAN+rVV10, the best at each charge that the defect held. A relaxation stops, often at its first step in the second functional, once it is predicted to gain under 4 meV more in the first or 8 meV in the second, and that gain is counted. One that runs out of steps may have up to 50 meV left. The size correction (after Kumagai and Oba) uses a static permittivity of 7.4 to 10.9 by axis. Of three sites it is on the one that is lowest at a charge of +1, by 0.00 and 0.22 eV in PBEsol. Its other charges were started only there, and on another site its levels may differ. Of the four sites that P has, only three were calculated.", "Only the nearest neighbours are listed, so longer bonds may be left out.", "The remaining notes are on the crystal's structure and ground state.", "The gap in r²SCAN+rVV10 is typically 20 to 30% too narrow, by our tests."], "caution": "Some of these results are doubtful; see the notes after them.", "values": {"host_band_gap_eV": 1.88, "stable_charges": [1, 0], "transition_levels": [{"charges": "+1/0", "above_valence_band_eV": 1.82, "below_conduction_band_eV": 0.05, "kind": "shallow donor"}], "formation_energy_with_fermi_level_at_valence_band_top_eV": {"+1": -0.08, "0": 1.75}, "formation_energy_with_fermi_level_in_mid_gap_eV": 0.86, "growth_for_these_energies": {"favours_the_defect": "most", "chemical_potentials_from_elements_at_0_K_eV": {"Se": -0.53, "P": 0.0}, "in_equilibrium_with": ["solid SiSe₂ (structure by analogy)"]}}, "structure": {"cell": {"a": 9.917, "b": 14.535, "c": 3.439}, "sites": [["Si", "4g", 0.093, 0.1505, 0], ["Si", "4h", 0.1895, 0.7661, 0.5], ["P", "4g", 0.1709, 0.2959, 0], ["P", "4g", 0.2277, 0.5529, 0], ["P", "4h", 0.0422, 0.8849, 0.5], ["P", "4h", 0.1109, 0.6145, 0.5]], "relaxed_in": "r²SCAN+rVV10", "starting_structure": "a calculated one from the Materials Project"}, "ground_state": {"method": "r²SCAN+rVV10", "program": "our DFT code", "energy_above_hull_meV_per_atom": 23, "magnetic_order": "none"}, "notes_on_the_results": {"notes": ["Aligned by the mean electrostatic potential, HSE06's valence-band top lies 0.30 eV below r²SCAN+rVV10's, and its conduction-band bottom 0.17 eV above r²SCAN+rVV10's, whose gap is 1.41 eV with the supercell's settings. Unless it is said below, a deep level stays put while those edges move, so its depth changes by that edge's shift.", "The level (+1/0) is shallow: no deeper state of its electron was found by a search that began in PBEsol, and a hydrogen-like model with a calculated band mass of 0.33 free-electron masses binds it by roughly 0.054 eV.", "At a charge of +1, it has 3 Si at 2.37 Å, where P had 3 Si at 2.25 Å.", "At a charge of −1 the extra electrons spread widely from each of the search's usual starting structures that settled in PBEsol, whose conduction band lies too low. So four distorted starting structures were relaxed again at a k-point where that band lies 0.22 eV higher. None gave a settled structure with those electrons localised in the gap. A DX centre isn't ruled out.", "With the Fermi level at the valence-band top, the formation energy is 3.87 eV at a charge of −1. By these runs that charge is never stable, and in a larger cell the defect may not keep it.", "With the Fermi level less than 0.08 eV above the valence-band top its energy is below zero, so it would form until it had pushed the Fermi level back.", "The remaining notes are on the crystal's structure and ground state.", "The crystal lies 23 meV per atom above another structure of this formula, a measured one (COD 8104412) in space group Pa-3, whose strongest bonds, judged by their lengths, form a three-dimensional network."]}, "run_times": {"this_property": ["Our DFT code, r²SCAN single point (24 atoms, 20 k-points): 10 s on 4 vCPUs (AMD EPYC).", "Our DFT code, r²SCAN single point (24 atoms, 84 k-points): 7 s on 16 vCPUs (AMD EPYC).", "Our DFT code, r²SCAN single point with band energies, 2 runs (24 atoms, 20 k-points): 8 s (bands at 24 k-points) and 10 s (bands at 43 k-points) on 16 vCPUs (AMD EPYC).", "Our DFT code, r²SCAN single point with band energies, 2 runs (24 atoms): 11 s (20 k-points, bands at 7 k-points) and 17 s (42 k-points, bands at 4 k-points) on 4 vCPUs.", "Our DFT code, HSE06 single point with band energies (24 atoms, 32 k-points, bands at 4 k-points): 3.3 min on 32 vCPUs (Intel Xeon).", "Our DFT code, r²SCAN DFPT Γ-point phonons, permittivity and Born charges with their ground state (24 atoms, 60 k-points, further k-points of its own for the field's response): 89 s on 16 vCPUs (AMD EPYC).", "pydefect, finite-size charge corrections, 12 runs: 2 to 3 s each on 4 vCPUs (AMD EPYC), summing to 25 s.", "Its runs, timed or not, include those on the perfect crystal, and any on an element, but not those behind its hull of competing phases."]}}